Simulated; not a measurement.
{"formula": "C13H10ClNO", "space_group": "P-1", "property": "orbital make-up of the electronic states", "method": {"name": "r²SCAN+rVV10, with Löwdin's projections of the states", "program": "our DFT code", "known_error": "In our tests on 61 crystals, our DFT code and VASP agreed within 0.05 eV on a centre and 1 point on a share nine times in ten, but another choice of orbitals often changes a share by 10 to 60% of itself, and typically moves a centre by 0.1 eV, or by 0.3 for an early metal's d and 0.7 for a metal's p."}, "notes": ["Our DFT code projects the states on free atoms' orbitals, made orthogonal by Löwdin's method, and our own script averages over energy, so counts and shares are approximate.", "A shell's centre is the mean energy of the middle 80% of its filled states, over all its element's atoms, and its marks are the means around their 10% and 90% points. Its count includes its share of the bonds, so a formally empty shell has one too.", "Energies are from the valence-band top, and states are counted down to −12 eV. A shell may have gaps between its marks, so its centre is a mean and needn't be a level. Weight in a distant band can pull a mark far out, and the centre too.", "The shares of the highest filled and the lowest empty state are means over any states that are degenerate with them. Those within 0.3 eV can differ, since a flatter band nearby can outweigh that state.", "The rest of the states lies in shells that aren't named, such as most elements' outer s, or in no orbital, as between the atoms.", "The remaining notes are on the crystal's structure and ground state.", "In a crystal of molecules, the gap in r²SCAN+rVV10 was typically 35 to 45% narrower than by G₀W₀ in our tests."], "caution": "Some of these results are doubtful; see the notes after them.", "values": {"filled_shells": {"C 2p": {"electrons_per_atom": 2.8, "centre_eV": -4.79, "lower_mark_eV": -9.6, "upper_mark_eV": -1.0}, "H 1s": {"electrons_per_atom": 0.7, "centre_eV": -5.95, "lower_mark_eV": -10.0, "upper_mark_eV": -3.2}, "O 2p": {"electrons_per_atom": 4.7, "centre_eV": -3.15, "lower_mark_eV": -6.7, "upper_mark_eV": -0.8}, "N 2p": {"electrons_per_atom": 3.7, "centre_eV": -5.99, "lower_mark_eV": -10.5, "upper_mark_eV": -0.9}, "Cl 3p": {"electrons_per_atom": 5.1, "centre_eV": -3.22, "lower_mark_eV": -6.6, "upper_mark_eV": -1.5}}, "shares_within_0.3_eV_of_the_valence_band_top_percent": {"C 2p": 61, "N 2p": 18, "Cl 3p": 12, "O 2p": 7, "the rest": 1}, "shares_within_0.3_eV_of_the_conduction_band_bottom_percent": {"C 2p": 80, "O 2p": 11, "N 2p": 3, "H 1s": 1, "Cl 3p": 1, "the rest": 5}, "shares_of_the_highest_filled_state_percent": {"C 2p": 61, "N 2p": 18, "Cl 3p": 13, "O 2p": 7, "the rest": 1}, "shares_of_the_lowest_empty_state_percent": {"C 2p": 81, "O 2p": 10, "N 2p": 3, "Cl 3p": 1, "the rest": 5}}, "structure": {"cell": {"a": 5.39, "b": 7.402, "c": 13.276, "alpha": 104.2, "beta": 97.86, "gamma": 90.79}, "sites": [["C", "2i", 0.0357, 0.4154, 0.1584], ["C", "2i", 0.0708, 0.4897, 0.668], ["C", "2i", 0.1289, 0.593, 0.771], ["C", "2i", 0.1512, 0.6214, 0.3649], ["C", "2i", 0.2019, 0.9946, 0.6708], ["C", "2i", 0.2052, 0.0898, 0.7752], ["C", "2i", 0.2568, 0.5251, 0.1895], ["C", "2i", 0.3153, 0.6284, 0.293], ["C", "2i", 0.3907, 0.0271, 0.1799], ["C", "2i", 0.3912, 0.1195, 0.2844], ["C", "2i", 0.4047, 0.8896, 0.6405], ["C", "2i", 0.4077, 0.0782, 0.8501], ["C", "2i", 0.4181, 0.7863, 0.5301], ["H", "2i", 0.0364, 0.7442, 0.5055], ["H", "2i", 0.0431, 0.0061, 0.6133], ["H", "2i", 0.0495, 0.174, 0.7978], ["H", "2i", 0.2011, 0.4911, 0.6129], ["H", "2i", 0.2333, 0.038, 0.1219], ["H", "2i", 0.3, 0.6799, 0.7959], ["H", "2i", 0.2355, 0.2019, 0.3087], ["H", "2i", 0.3824, 0.5322, 0.1333], ["H", "2i", 0.4085, 0.1513, 0.9316], ["H", "2i", 0.4859, 0.7154, 0.3169], ["O", "2i", 0.3793, 0.2461, 0.5021], ["N", "2i", 0.1922, 0.7276, 0.4696], ["Cl", "2i", 0.0396, 0.7157, 0.9707]], "relaxed_in": "r²SCAN+rVV10", "starting_structure": "a measured one from the Crystallography Open Database"}, "ground_state": {"method": "r²SCAN+rVV10", "program": "our DFT code", "energy_above_hull_meV_per_atom": 225, "magnetic_order": "none"}, "notes_on_the_results": {"notes": ["What a shell has below the lowest energy that is counted, as in the 2s bands of N, O and F, is left out, so its count can be short. That limit may run through a band here, so the marks and centres of N 2p may depend on it.", "The remaining notes are on the crystal's structure and ground state.", "Its volume ends 7% smaller than in the measured structure from which it began. The calculation leaves out thermal and zero-point expansion."]}, "run_times": {"this_property": ["Our DFT code, r²SCAN+rVV10 single point with density of states (52 atoms, 60 k-points, 440-point k-mesh for the density of states): 3.0 min on 16 vCPUs (Intel Xeon)."]}}